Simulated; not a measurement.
{"formula": "InTe3", "space_group": "Cmcm", "property": "Bader charges", "method": {"name": "r²SCAN+rVV10, with Bader's analysis of the density", "program": "our DFT code", "known_error": "In our tests on over 100 crystals, our DFT code's and VASP's mean charges of an element differed by 0.01 e in the median, and by about 0.3 e at most, in perchlorates, where our DFT code's match a calculation with all the electrons."}, "notes": ["Sites are numbered by element in the order of the structure's list, and are given only where an element's atoms differ by 0.05 e or more.", "A Bader charge is not an oxidation state: in a salt it's usually smaller, and in an alloy it also counts how the atoms share the space.", "Our own script averages the atoms' charges, and gives any maximum of the density on a bond between two like atoms of a non-metal or metalloid to those atoms.", "Electrons between the atoms, as in an electride, count as an atom's unless the density has a maximum there.", "The values leave out spin–orbit coupling."], "caution": "The crystal's structure or ground state is in some doubt; see the notes after the results.", "structure": {"cell": {"a": 4.387, "b": 25.62, "c": 4.371}, "sites": [["In", "4c", 0, 0.1896, 0.25], ["Te", "4c", 0, 0.0746, 0.25], ["Te", "4c", 0, 0.3036, 0.25], ["Te", "4c", 0, 0.4332, 0.25]], "relaxed_in": "r²SCAN+rVV10", "starting_structure": "a calculated one from the Alexandria database"}, "values": {"mean_charges_e": {"In": 0.76, "Te": -0.25}, "charges_of_unlike_sites_e": {"Te1": -0.1, "Te2": -0.58, "Te3": -0.08}, "mean_basin_volumes_Å3": {"In": 21.5, "Te": 33.8}}, "ground_state": {"method": "r²SCAN+rVV10", "program": "our DFT code", "energy_above_hull_meV_per_atom": 79, "magnetic_order": "none"}, "notes_on_the_results": {"notes": ["The remaining notes are on the crystal's structure and ground state.", "The crystal's relaxation moved far from the starting structure.", "The crystal's relaxation began in space group P2_1/m with 8 atoms in the primitive cell, and ended within 0.03 Å of the higher symmetry of space group Cmcm."]}, "run_times": {"this_property": ["Our DFT code, r²SCAN+rVV10 single point with Bader charges (8 atoms, 378 k-points): 16 s on 16 vCPUs (AMD EPYC)."]}}